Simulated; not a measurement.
{"formula": "LaGaO3", "space_group": "I4/mcm", "property": "lattice thermal conductivity", "of": {"temperature_K": 300}, "method": {"name": "harmonic phonons by finite displacements in r²SCAN", "program": "Our DFT code for the forces and phonopy 4.13 for the interpolation, with our own scripts for the force constants and sums", "known_error": "In our tests of r²SCAN, 11 of 136 crystals with a measured structure had an imaginary mode, and in 7 crystals whose lowest mode was at 20i to 73i cm⁻¹, VASP's lay within 9 cm⁻¹ of it."}, "notes": ["The remaining notes are on the crystal's structure and ground state.", "The gap in r²SCAN is typically 20 to 30% too narrow, by our tests."], "caution": "Some of these results are doubtful; see the notes after them.", "structure": {"cell": {"a": 5.471, "c": 7.847}, "sites": [["La", "4b", 0, 0.5, 0.25], ["Ga", "4c", 0, 0, 0], ["O", "4a", 0, 0, 0.25], ["O", "8h", 0.1996, 0.6996, 0]], "relaxed_in": "r²SCAN", "starting_structure": "a calculated one from the Open Quantum Materials Database"}, "values": {"conductivity_W_per_m_K": null}, "ground_state": {"method": "r²SCAN", "program": "our DFT code", "energy_above_hull_meV_per_atom": 6, "magnetic_order": "none"}, "notes_on_the_results": {"notes": ["No conductivity was calculated, since the Boltzmann equation needs every phonon to be real.", "There are imaginary modes at 3 of the 10 wavevectors that were calculated. The lowest calculated mode is 94i cm⁻¹ at Γ. It has 93% of its kinetic energy on O. O moves furthest. So the crystal would distort at 0 K, unless zero-point motion prevents it. Heat can make such a structure stable, which harmonic phonons can't show.", "The remaining notes are on the crystal's structure and ground state.", "The crystal lies 6 meV per atom above another structure of this formula, a measured one (COD 1526869) in space group Pnma."]}, "run_times": {"this_property": ["Our DFT code, r²SCAN single point, 26 runs: from 10 s (10 atoms, 128 k-points) to 40 s (20 atoms, 64 k-points) on 4 vCPUs (AMD EPYC), summing to 12 min.", "Our DFT code, r²SCAN single point, 30 runs (40 atoms, 32 k-points): 17 to 24 s each on 16 vCPUs (AMD EPYC), summing to 9.9 min.", "Our DFT code, r²SCAN DFPT permittivity and Born charges with their ground state (10 atoms, 75 k-points, further k-points of its own for the field's response): 15 s on 4 vCPUs (AMD EPYC).", "phonopy, phonon spectrum and thermal properties from given force constants (10 atoms): 5 s on 4 vCPUs (AMD EPYC).", "phonopy, phonon density of states from given force constants (10 atoms): 3 s on 4 vCPUs (AMD EPYC).", "Together these used 3.5 vCPU-hours."]}}